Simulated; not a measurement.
{"property": "binding of a point defect to a dislocation", "host": "BP", "host_structure": "zinc-blende", "dislocation": "30° Shockley partial", "burgers_vector": "1/6⟨112⟩, 1.85 Å long", "line": "⟨110⟩", "glide_plane": "{111}", "core": "B core", "form": "glide set, with its core atoms paired along the line", "defect": "Ge in place of P", "series": ["Substitutes for P, and its vacancy, at the 30° Shockley partial (B core) in BP, by defect", "Ge in place of P at the dislocations of BP, by dislocation"], "definition": "The defect's energy in the perfect crystal less that at its best place found at the core, each over the same cell without it, so that a positive value means attraction. The defect is defined by the atoms added and removed, and may take any shape. The main value has the Fermi level at the middle of each method's own gap, and on each side the charge that HSE06 makes stable there, among those found. The cores' own bands keep their filling.", "cell": "A periodic cell of 576 atoms, 12.8 Å long along the line, has two straight dislocations of opposite sign, joined by a ribbon of intrinsic stacking fault. Each lies 15 Å from the nearest other, and the cell was strained to cancel its mean stress, except along the line. The two cores are chemically unlike, and can carry opposite charges, which shifts each one's electrostatic potential. One dislocation takes the defect.", "method": "Plane-wave PAW DFT in our DFT code, at 0 K, with no vibrations or spin–orbit coupling. Every run has a cutoff of 330 eV (the middle of its fade, and below the program's default for many elements) and Gaussian smearing of 0.01 eV. r²SCAN relaxed the structures, at its own lattice. The values in HSE06 and a dielectric-dependent r²SCAN hybrid (11.4% exact exchange, which is 1/ε∞ in r²SCAN) are single points on those. Each supercell's energy follows our DFT code's search for lower electronic states, magnetic ones included. The reference is a perfect supercell of 576 atoms with the same length along the line. Forces are under 0.02 eV/Å, at the k-point (¼, ¼, ¼). Charged cells have Kumagai and Oba's correction, with r²SCAN's static permittivity (a mean of 8.8), and the two cells are aligned by the potential at the atoms farthest from the cores. A charge counts only where our own test finds its carriers bound to the defect, and not spread through the cell or along a core. A carrier that only a hybrid's own relaxation would trap is missed.", "search": "At the core the learned potential PET-MAD made 68 relaxations, from unlike sites and from random leaps. At each charge of the main search another learned potential relaxed 48 starts. DFT relaxed 25 structures: the lowest of those and some sites picked for their strain or bonding, and at other charges its own lowest and some with a bond opened. The perfect crystal was searched likewise, with 3 in DFT.", "known_errors": "This kind of calculation missed its small check against measurements. In Si, r²SCAN binds neutral O 44% and neutral B 90% more strongly than measured, and neutral Au 53% more weakly, though measurements average over sites. A weaker check of sites, mostly against images of nitride alloys, passed with 9 of 10: in eight cases in GaN, AlN and diamond (four from one experiment) r²SCAN puts the solute on the observed side of the core, as its size alone would, and in GaN it picks the dislocation that gathers more Al, but not the one that gathers more Mg. Binding energies in other hosts, and the charge levels, are unchecked. In 15 repeats, a cell with 1.8 times the atoms changed r²SCAN's binding by 0.025 eV (3%) on average, and by up to 0.08 eV (20%) for a charged dopant in GaAs. In 5, a longer line changed it by 0.016 eV (1%) on average. In 29 random cases, two searches from different seeds, one twice as wide and neither with exchanges of atoms, gave main values within 0.05 eV in 25. For a vacancy and an interstitial in SiC they differed by 0.6 and 0.7 eV (19 and 66%). In 6 cases the energy at some charge differed by over 0.1 eV, so the other charges and the levels are less sure. On 67 bindings in 14 semiconductors, r²SCAN in VASP differed by 0.024 eV (2%) on average, and at most by 0.18 eV (43%), for Cu in InP. That leaves out five in which VASP ended in another spin state, and those in which it gave no value. In 58 tests of r²SCAN, PBEsol and RPBE on small cells, these settings gave forces within 0.5% of those at 600 eV with the default cores.", "doubts": ["A charged defect's binding here includes the electrostatic potential of a charged line, which depends on the distance to the other core, and in a real crystal on its screening."], "charge": {"at_the_core": -1, "in_the_perfect_crystal": -1}, "binding_energy_eV": {"r²SCAN": 0.15, "HSE06": 0.16, "dielectric-dependent r²SCAN hybrid": 0.15}, "agreement": "All find attraction. They span 0.01 eV, or 7% of their mean size.", "by_charge": {"+3": {"r²SCAN at the core": "4 B at 2.06–2.15 Å, 0.0 μB, but not stable while the clean core is neutral, so the core itself may hold these carriers", "r²SCAN in the perfect crystal": "not calculated"}, "+2": {"r²SCAN at the core": "leaves holes in a band", "r²SCAN in the perfect crystal": "not calculated"}, "+1": {"r²SCAN at the core": "4 B at 2.07–2.15 Å, 0.0 μB", "r²SCAN in the perfect crystal": "leaves holes in a band"}, "0": {"r²SCAN at the core": "4 B at 2.07–2.15 Å, 1.0 μB", "r²SCAN in the perfect crystal": "leaves holes in a band"}, "−1": {"r²SCAN at the core": "4 B at 2.02–2.13 Å, 0.0 μB", "r²SCAN in the perfect crystal": "4 B at 2.04–2.05 Å, 0.0 μB", "binding_eV": {"r²SCAN": 0.15, "HSE06": 0.16}}}, "charge_levels": {"about": "Transitions between the charges that count, in eV above the perfect crystal's valence edge, so with no shallow, hydrogen-like ones. HSE06 has only the charges that r²SCAN makes stable in or near its gap, at the core or in the crystal. The core's are given only within the window in which the clean core stays neutral, as judged by the clean array's bands and by opening a bond to trap two carriers.", "r²SCAN": {"crystal's_gap": 1.42, "in_the_perfect_crystal": "none found", "window": [0.15, 1.15], "at_the_core": {"0/−1": 0.35}, "binding_eV_with_the_Fermi_level_at_the_window's_ends": [0.35, 0.15]}, "HSE06": {"crystal's_gap": 1.96, "in_the_perfect_crystal": "none found", "window": [0.16, 1.69], "at_the_core": {"+1/0": 0.19, "0/−1": 0.57}, "binding_eV_with_the_Fermi_level_at_the_window's_ends": [0.6, 0.16]}}, "by_place": {"about": "r²SCAN's binding at each unlike place that it relaxed, with the charge −1 there and in the perfect crystal.", "columns": ["x from the core's middle (Å)", "y", "the clean site's volume (% over the crystal's)", "nearest atoms", "binding (eV)"], "rows": [[-0.4, -2.8, 7.2, "4 B at 2.02–2.13 Å", 0.15], [-0.4, -2.8, 5.3, "4 B at 2.01–2.13 Å", 0.12], [6.6, 7.7, 0.0, "4 B at 2.04–2.05 Å", -0.02, "between the dislocations"], [1.7, -0.2, 11.2, "4 B at 2.07–2.10 Å", -0.05], [-0.8, 5.1, -3.7, "4 B at 1.98–2.04 Å", -0.48], [-1.6, -0.2, -0.5, "4 B at 1.99–2.07 Å", -0.54]]}, "structures_in_r²SCAN": {"about": "Of the main states. Atoms are given in Å from the guest, with z along the line, and at the core y normal to {111}. The crystal's nearest neighbours are 1.96 Å apart. A Löwdin charge depends on its basis, and suits only a comparison of the two places.", "clean_core": {"period_ang": 6.42, "in_6.42_ang_of_line": {"rings_of_3_4_5_or_7_atoms": {"5": 3}, "atoms_without_their_four_usual_neighbours": {"B bonded to 1 B and 3 P": 2}}, "shortest_and_longest_bonds_ang": {"B–P": [1.9, 2.07], "B–B": [1.89, 1.89]}, "least_and_greatest_bond_angle_deg": [88, 128]}, "at_the_core": {"ang_from_the_core's_middle": 2.8, "side": "away from the extra half-plane (stretched)", "clean_site's_Voronoi_volume_percent_over_the_crystal's": 7.2, "clean_site's_neighbours": {"B": 4}, "electron's_potential_energy_at_the_clean_site_over_the_far_atoms'_eV": 0.1, "nearest_atoms": "4 B at 2.02–2.13 Å", "ang_off_its_site": 0.03, "host_atoms_that_moved_over_0.3_bonds": 0, "Lowdin_charge_e": 0.42, "moment_added_to_the_cell_muB": 0.0, "charge_correction_eV": 0.1, "atoms": ["Ge 0.00 0.00 0.00", "B -1.05 0.64 1.60", "B -0.01 -2.09 0.07", "B 1.99 0.62 0.36", "B -1.03 0.65 -1.75", "P 2.86 -0.08 -1.25", "P -1.23 2.57 1.30", "P -0.01 -0.02 -3.20", "P -0.01 -0.01 3.22", "P 0.93 -2.72 -1.49", "P -2.87 -0.07 1.49", "P -1.87 -2.71 -0.02", "P 0.93 -2.72 1.71", "P -2.86 -0.06 -1.75", "P 2.09 2.57 0.72", "P 2.87 -0.09 1.94", "P -1.14 2.59 -2.05", "B 1.93 0.58 -2.87"]}, "in_the_perfect_crystal": {"nearest_atoms": "4 B at 2.04–2.05 Å", "ang_off_its_site": 0.0, "host_atoms_that_moved_over_0.3_bonds": 0, "Lowdin_charge_e": 0.44, "moment_added_to_the_cell_muB": 0.0, "charge_correction_eV": 0.1, "atoms": ["Ge 0.00 0.00 0.00", "B -0.96 0.68 -1.67", "B -0.96 0.68 1.67", "B 1.93 0.68 0.00", "B 0.00 -2.05 0.00", "P -0.01 0.01 -3.21", "P -0.01 0.01 3.21", "P -2.78 0.01 -1.62", "P -1.84 -2.63 0.00", "P -0.93 2.62 -1.62", "P 1.87 2.62 0.00", "P 2.79 0.01 1.60", "P -2.78 0.01 1.62", "P -0.94 2.62 1.62", "P 0.92 -2.64 1.60", "P 2.79 0.01 -1.60", "P 0.92 -2.64 -1.60"]}}, "run_times": ["r²SCAN relaxation of the host alone in the dipole's cell, with a search for lower electronic states, in our DFT code (576 atoms): 23 s on one H100.", "a search of a defect's sites and shapes, with the learned potential PET-MAD, 2 runs (576 atoms): 244 to 351 s each on 16 vCPUs (AMD EPYC).", "r²SCAN relaxation of the defect in the dipole's cell, with a search for lower electronic states, in our DFT code, 25 runs (576 atoms): 20 to 44 s each on one H100.", "relaxations with a learned potential, and not DFT, 8 runs (576 atoms): 3 to 8 s each on one shared H100.", "HSE06 single point of the defect in the dipole's cell, with a search for lower electronic states, in our DFT code, 4 runs (576 atoms): 33 to 40 s each on one H100.", "HSE06 single point of the host alone in the dipole's cell, with a search for lower electronic states, in our DFT code (576 atoms): 33 s on one H100.", "r²SCAN relaxation of carriers that the clean core traps, in the dipole's cell, with a search for lower electronic states, in our DFT code, 2 runs (576 atoms): 23 to 29 s each on one H100.", "dielectric-dependent r²SCAN hybrid single point of the defect in the dipole's cell, with a search for lower electronic states, in our DFT code (576 atoms): 47 s on one H100.", "dielectric-dependent r²SCAN hybrid single point of the host alone in the dipole's cell, with a search for lower electronic states, in our DFT code (576 atoms): 44 s on one H100.", "r²SCAN relaxation of the host alone in the perfect supercell, with a search for lower electronic states, in our DFT code (576 atoms): 20 s on one H100.", "r²SCAN relaxation of the defect in the perfect supercell, with a search for lower electronic states, in our DFT code, 3 runs (576 atoms): 20 to 32 s each on one H100.", "HSE06 single point of the defect in the perfect supercell, with a search for lower electronic states, in our DFT code (576 atoms): 34 s on one H100.", "HSE06 single point of the host alone in the perfect supercell, with a search for lower electronic states, in our DFT code (576 atoms): 32 s on one H100.", "dielectric-dependent r²SCAN hybrid single point of the defect in the perfect supercell, with a search for lower electronic states, in our DFT code (576 atoms): 48 s on one H100.", "dielectric-dependent r²SCAN hybrid single point of the host alone in the perfect supercell, with a search for lower electronic states, in our DFT code (576 atoms): 41 s on one H100."]}